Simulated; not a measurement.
{"formula": "NbNiRu", "space_group": "Amm2", "property": "plasma frequency and Fermi velocity", "method": {"name": "r²SCAN", "program": "The DFT code and BoltzTraP2 26.3.1", "known_error": "In our tests on 28 metals, its plasma frequencies missed the measured ones by 13% in the median and were mostly too high, most of all in the magnets Fe and FeSn, at 1.7 and 2.6 times the measured."}, "notes": ["BoltzTraP2 interpolated the bands from 1010 irreducible k-points. The sums over the Fermi surface are at 300 K, without spin–orbit coupling. The plasma frequency is Drude's, unscreened. All electrons are taken to have one mean free path λ, which isn't calculated. Correlations that make electrons heavier are left out.", "These are the figures of the magnetic order that is given, and can change much with that order."], "caution": "The crystal's structure or ground state is in some doubt; see the notes after the results.", "structure": {"cell": {"a": 3.789, "b": 3.731, "c": 11.765}, "sites": [["Nb", "2a", 0, 0, 0], ["Nb", "2a", 0, 0, 0.3096], ["Ni", "2b", 0.5, 0, 0.1519], ["Ni", "2b", 0.5, 0, 0.4889], ["Ru", "2a", 0, 0, 0.6493], ["Ru", "2b", 0.5, 0, 0.8185]], "relaxed_in": "r²SCAN", "starting_structure": "a calculated one from the Alexandria database"}, "values": {"plasma_frequency_eV": 3.9, "rms_fermi_velocity_1e5_m_per_s": 3.27, "resistivity_times_mean_free_path_1e-16_ohm_m2": 12.3, "lowest_plasma_frequency_eV": 2.62, "highest_plasma_frequency_eV": 4.63, "resistivity_times_mean_free_path_along_best_axis_1e-16_ohm_m2": 8.98, "resistivity_times_mean_free_path_along_worst_axis_1e-16_ohm_m2": 25.0, "spin_polarisation_of_current_percent": 10}, "ground_state": {"method": "r²SCAN", "program": "dft", "energy_above_hull_meV_per_atom": 51, "magnetic_order": "ferromagnetic", "kind_of_order_is_decided_in_this_method": false}, "notes_on_the_results": {"notes": ["The plasma frequency is 4.63 eV along b, 4.17 along a and 2.62 along c, with a root mean square of 3.90.", "The resistivity times λ is 8.98 × 10⁻¹⁶ Ω m² along b, 10.8 along a and 25.0 along c, with a harmonic mean of 12.3.", "The mean plasma frequency is 2.89 eV for the majority spin and 2.62 eV for the minority spin, which add in squares. In these sums the two spins have 0.36 and 0.40 states per eV and atom, with root-mean-square velocities of 3.53 and 3.02 × 10⁵ m/s. With one relaxation time, the current's spin polarisation is 10%, in favour of the majority spin.", "The remaining notes are on the crystal's structure and ground state.", "The magnetic order is undecided, since the lowest states are too close to rank with confidence. DFT often gives a metal weak moments that the real one lacks, so this one's may not be real."]}, "run_times": {"this_property": ["r²SCAN single point with band energies, 6 runs (6 atoms, 1,080 k-points, spin-polarised): from 19 s (bands at 156 k-points) to 28 s (bands at 320 k-points) on 16 vCPUs (AMD EPYC), summing to 2.5 min.", "BoltzTraP2, band interpolation and Boltzmann transport, 3 runs (6 atoms, 13 bands): from 10 s (156 irreducible k-points) to 16 s (1,010 irreducible k-points) on 4 vCPUs (AMD EPYC), summing to 37 s.", "Together these used 42 vCPU-minutes."]}}